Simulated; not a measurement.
{"formula": "HoScS3", "space_group": "Pnma", "property": "band gap under pressure", "method": {"name": "r²SCAN, from cells of slightly less and more volume with the shape and atoms relaxed, at 0 K", "program": "our DFT code", "known_error": "In our tests of r²SCAN on nine mostly stiff crystals without moments, the gap's dE/d ln V was on average 1.0 eV from the measured one and its dE/dP 7 meV per GPa, though a soft crystal's error per GPa can be many times that; none of those tests used our PAW files with 4f in the core."}, "notes": ["With 4f held in the core, the band edges are those of the other electrons, and the real crystal may have a 4f level between them.", "The remaining notes are on the crystal's structure and ground state.", "Ho is calculated as trivalent, with its 4f electrons held in the core, so their moment and levels are left out. Its PAW file is pslibrary's, regenerated with an added f projector that was set by agreement with VASP.", "The gap in r²SCAN is usually too narrow, but the 4f levels that are left out, above all Pr's and Tb's, can really lie inside a wide gap, and make the real one narrower still."], "values": {"gap_slope_with_pressure_meV_per_GPa": -28.9, "gap_slope_with_log_volume_eV": 2.3, "least_direct_gap_slope_with_log_volume_eV": 1.02, "hydrostatic_bulk_modulus_GPa": 79.3}, "structure": {"cell": {"a": 6.975, "b": 9.511, "c": 6.353}, "sites": [["Ho", "4c", 0.1008, 0.25, 0.4585], ["Sc", "4a", 0, 0, 0], ["S", "4c", 0.4504, 0.25, 0.6467], ["S", "8d", 0.1843, 0.5722, 0.6761]], "relaxed_in": "r²SCAN", "starting_structure": "a calculated one from the Materials Project"}, "ground_state": {"method": "r²SCAN", "program": "our DFT code", "energy_above_hull_meV_per_atom": 9, "band_gap_eV": 2.1, "magnetic_order_without_4f_moments": "none"}, "notes_on_the_results": {"notes": ["With 2% less and more volume (steps of 0.02 in ln V), and the shape and atoms relaxed, the pressure changes by +1.65 and −1.52 GPa, which is a bulk modulus of 79.3 GPa. Each 1% of volume changes a by 0.15%, b by 0.47% and c by 0.38%.", "The r²SCAN gap changes by −49 meV when squeezed and by +43 meV when stretched, so dE/d ln V is 2.30 eV and dE/dP is −28.9 meV per GPa.", "The least direct gap changes by −22 meV when squeezed and by +18 meV when stretched, so its dE/d ln V is 1.02 eV and its dE/dP is −12.8 meV per GPa.", "The remaining notes are on the crystal's structure and ground state.", "The crystal's relaxation began in space group Pna2_1 with 20 atoms in the primitive cell, and ended within 0.03 Å of the higher symmetry of space group Pnma."]}, "run_times": {"this_property": ["Our DFT code, r²SCAN relaxation in a fixed cell, 6 runs (20 atoms, 96 k-points): from 17 s (1 step) to 29 s (3 steps) on 16 vCPUs (AMD EPYC), summing to 2.4 min.", "Our DFT code, r²SCAN single point with band energies, 3 runs (20 atoms, 24 k-points, bands at 52 k-points): 11 to 13 s each on 16 vCPUs (AMD EPYC), summing to 37 s.", "Together these used 47 vCPU-minutes."]}}